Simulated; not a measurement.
{"formula": "MoCl3", "space_group": "P-31c", "property": "lattice thermal conductivity", "of": {"temperature_K": 600}, "method": {"name": "the phonons' Boltzmann equation with three-phonon, four-phonon and isotope scattering but none by spins, and wave-like tunnelling between branches, on forces from r²SCAN+U+rVV10", "program": "The DFT code, phono3py 4.13 and FourPhonon 1.3, with our own scripts for the force constants", "known_error": "In our test of r²SCAN+rVV10 near 300 K on 14 crystals of layers or chains, and none of molecules, it was typically a factor of 1.4 from the measured value, and mostly too high. None of those was a metal or a magnet, or held hydrogen."}, "notes": ["The conductivity is a mean over directions, for the perfect lattice as it is at 0 K, whether or not that survives to this temperature.", "The force constants were fitted to the forces in 84 randomly displaced supercells, with Born charges found by perturbation theory with PBEsol+U, on the crystal as relaxed in that, with a U of 4.38 eV on Mo.", "Across weak bonds the value is the least sure: in three layered crystals, other random supercells moved it by 11 to 24%, and the ratio of the best direction to the worst by up to 37%.", "The forces are those of the antiferromagnetic state that was calculated, at 0 K. Heat that the spins carry is left out, and so is their scattering of phonons. That scattering would lower the lattice's part, above all where the spins are disordered. In our test at 300 K, MnF₂, MnO and MnTe, and NiO and Fe₂O₃ with a U, came out at 0.7 to 1.4 times their measured conductivities, but Cr₂O₃ at 3.4 times.", "The strongest bonds set the cubic forces' share, which says little of a loosely held atom.", "The carriers' medians are weighted by the heat that each mode carries, and that of the free path needn't be the product of the other two. These medians follow whichever modes still carry the heat, so more scattering can raise them.", "The carriers' speed along a direction is only its part that way, and the figures that name no direction are of the mean.", "Branches are counted from the lowest at each wavevector.", "The phonons' mesh has 405 wavevectors, and a listed mode's share of the heat is that of all its equivalent wavevectors together. The modes nearest Γ also stand for the longer waves that the mesh misses, so their shares, and those of the lowest frequencies, depend on the mesh. The four-phonon rates are sampled at random, so the lifetime and share of a mode that is scattered mostly that way can be far off.", "Tunnelling between branches is in the conductivity, and is left out of the shares of the heat and of the medians.", "This cell is nearly made up of copies of a smaller one, whose branches it folds together, so tunnelling's share isn't settled. In our test, on structures that a learned potential relaxed and with its forces, practically pure MgO, Si and AlN in cells of 16 to 64 atoms got 11 to 25% less conductivity than in their own cells, and up to 22% of it counted as tunnelling, against under 1%.", "An element's sites are numbered in the order in which the structure lists them.", "The heat capacity and the diffusivity too are the vibrations' alone.", "Wavevectors q are in the reciprocal axes of the conventional cell.", "The remaining notes are on the crystal's structure and ground state.", "r²SCAN+U+rVV10 can choose the wrong magnetic order, or give one to a crystal that really has none."], "caution": "The crystal's structure or ground state is in some doubt; see the notes after the results.", "structure": {"cell": {"a": 6.193, "c": 11.684}, "sites": [["Mo", "2a", 0, 0, 0.25], ["Mo", "2c", "1/3", "2/3", 0.25], ["Cl", "12i", 0.0106, 0.3335, 0.1293]], "relaxed_in": "r²SCAN+U+rVV10 (U = 2.7 eV on Mo)", "starting_structure": "a measured one from the Crystallography Open Database"}, "values": {"conductivity_W_per_m_K": 1.7, "conductivity_by_axis_W_per_m_K": {"a": 2.3, "b": 2.3, "c": 0.45}, "isotopically_pure_conductivity_W_per_m_K": 1.7, "conductivity_in_100_nm_grains_W_per_m_K": 1.5, "conductivity_by_axis_within_one_100_nm_grain_W_per_m_K": {"a": 2.0, "b": 2.0, "c": 0.39}, "frequency_below_which_heat_is_carried_in_100_nm_grains_cm-1": {"50%": 51, "90%": 107}, "percent_of_heat_by_the_lowest_three_branches_in_100_nm_grains": 44, "lattice_thermal_diffusivity_mm2_per_s": 1.0, "isochoric_heat_capacity_MJ_per_m3_K": 1.67, "heat_carriers": {"median_free_path_nm": 9.8, "median_speed_km_per_s": 2.0, "median_lifetime_ps": 4.2, "percent_of_heat_capacity_that_carries_half_the_heat": 3.1}, "heat_carriers_along_the_best_direction": {"median_speed_km_per_s": 1.7, "median_lifetime_ps": 4.1, "percent_of_heat_capacity_that_carries_half_the_heat": 2.0}, "heat_carriers_along_the_worst_direction": {"median_speed_km_per_s": 1.2, "median_lifetime_ps": 5.9, "percent_of_heat_capacity_that_carries_half_the_heat": 0.53}, "frequency_below_which_heat_is_carried_cm-1": {"50%": 47, "90%": 103}, "percent_of_heat_by_frequency_cm-1": {"0 to 20": 10, "20 to 40": 27, "40 to 60": 26, "60 to 80": 14, "80 to 100": 12, "100 to 120": 4, "120 to 140": 4, "over 140": 3}, "percent_of_heat_by_branch": {"1": 16, "2": 16, "3": 15, "4": 9, "5": 13, "6": 8, "7 to 48": 23}, "modes_that_carry_the_most_heat": [{"branch": 3, "at": "q = (1/9, 0, 0)", "equivalent_wavevectors": 6, "frequency_cm-1": 26, "speed_km_per_s": 3.7, "lifetime_ps": 15, "percent_of_heat": 4.0}, {"branch": 3, "at": "q = (1/9, 0, 1/5)", "equivalent_wavevectors": 12, "frequency_cm-1": 28, "speed_km_per_s": 3.4, "lifetime_ps": 9.4, "percent_of_heat": 3.8}, {"branch": 2, "at": "q = (1/9, 0, 0)", "equivalent_wavevectors": 6, "frequency_cm-1": 16, "speed_km_per_s": 2.3, "lifetime_ps": 28, "percent_of_heat": 3.0}, {"branch": 2, "at": "q = (1/9, 0, 1/5)", "equivalent_wavevectors": 12, "frequency_cm-1": 18, "speed_km_per_s": 2.1, "lifetime_ps": 18, "percent_of_heat": 2.9}, {"branch": 1, "at": "q = (1/9, 0, 1/5)", "equivalent_wavevectors": 12, "frequency_cm-1": 16, "speed_km_per_s": 2.0, "lifetime_ps": 13, "percent_of_heat": 1.7}, {"branch": 5, "at": "q = (2/9, 0, 1/5)", "equivalent_wavevectors": 12, "frequency_cm-1": 51, "speed_km_per_s": 3.2, "lifetime_ps": 4.2, "percent_of_heat": 1.2}, {"branch": 4, "at": "q = (1/9, 1/9, 0)", "equivalent_wavevectors": 6, "frequency_cm-1": 43, "speed_km_per_s": 3.3, "lifetime_ps": 6.7, "percent_of_heat": 1.1}, {"branch": 1, "at": "q = (1/9, 0, 2/5)", "equivalent_wavevectors": 12, "frequency_cm-1": 21, "speed_km_per_s": 1.9, "lifetime_ps": 9.1, "percent_of_heat": 1.0}], "heat_capacity_weighted_anharmonic_linewidth_percent_of_frequency": 2.9, "that_linewidth_without_four_phonon_scattering_percent": 1.9, "cubic_forces_at_classical_thermal_displacements_percent_of_harmonic": 25, "four_phonon_percent_of_heat_carrying_phonons_scattering": 19, "tunnelling_percent_of_conductivity": null}, "ground_state": {"method": "r²SCAN+U+rVV10", "program": "dft", "energy_above_hull_meV_per_atom": 0, "magnetic_order": "antiferromagnetic"}, "notes_on_the_results": {"notes": ["The conductivity would be 26% higher without four-phonon scattering, and 7% lower in the relaxation-time approximation.", "Our own correction for the longest sound waves, which phono3py's mesh samples poorly, gives 7% of the conductivity.", "The grains' walls are taken to scatter every phonon. The conductivity in grains includes 0.18 W/(m K) of tunnelling, which was calculated again with the walls' scattering added to the modes' widths. The values by axis within one grain include tunnelling.", "Tunnelling isn't calculated again for the mean values without four-phonon scattering and with one isotope of each element, but is held at 0.18 W/(m K).", "By the fitted force constants, the lowest optical mode at Γ is 26 cm⁻¹, moving the atoms mostly perpendicular to c, with 51% of its kinetic energy on Cl and 49% on Mo (25% on Mo1 and 24% on Mo2); and the lowest mode of the waves that double the cell, at A, is 18 cm⁻¹, moving the atoms mostly perpendicular to c, with 52% of its kinetic energy on Cl and 48% on Mo (24% on Mo1 and 24% on Mo2). Under 40 cm⁻¹ the fit can be off by tens of cm⁻¹, and can hide a weak instability. A mode can be low because its atoms are heavy, so these shares needn't show which atom is held most loosely.", "A separate calculation of its harmonic spectrum, by frozen waves, found no imaginary mode at its own wavevectors.", "The remaining notes are on the crystal's structure and ground state.", "Its volume ends 9% larger than in the measured structure from which it began, which is beyond the usual error.", "The crystal's relaxation began in space group C2/c with 16 atoms in the primitive cell, and ended within 0.03 Å of the higher symmetry of space group P-31c.", "A U works against bonds between atoms of Mo or W, and favours moments in their place. In this crystal, atoms of Mo or W have moments, and their polyhedra share edges or faces. Not all such neighbours really bond. But if these do, their moments, their couplings and the gap may be false, and a form with shorter bonds may be more stable.", "The gap in r²SCAN+U+rVV10 may be too narrow, but a U on Mo or W can also open a gap in a crystal that is really a metal."]}, "run_times": {"this_property": ["Drawing of randomly displaced supercells: 2 s on 4 vCPUs (AMD EPYC).", "r²SCAN+U+rVV10 single point, 88 runs (spin-polarised): from 9 s (48 atoms, 2 k-points) to 54 s (80 atoms, 6 k-points) on 16 vCPUs (AMD EPYC), summing to 29 min.", "PBEsol+U single point (16 atoms, 32 k-points, spin-polarised): 16 s on 4 vCPUs (AMD EPYC).", "PBEsol+U relaxation, 3 runs (16 atoms, spin-polarised): from 8 s (24 k-points, 2 steps) to 23 s (32 k-points, 8 steps) on 16 vCPUs (AMD EPYC), summing to 52 s.", "PBEsol+U single point with band energies, 3 runs (16 atoms, 108 k-points, spin-polarised): from 33 s (bands at 70 k-points) to 54 s (bands at 102 k-points) on 16 vCPUs (AMD EPYC), summing to 2.1 min.", "PBEsol+U DFPT permittivity and Born charges with their ground state (16 atoms, 24 k-points, further k-points of its own for the field's response, spin-polarised): 32 s on 16 vCPUs (AMD EPYC).", "phono3py and FourPhonon, phonon Boltzmann transport with three-phonon scattering and randomly sampled four-phonon processes, after a fit of force constants to given forces (16 atoms, 405 three-phonon q-points): 2.5 min on 16 vCPUs (AMD EPYC).", "Together these used 9.4 vCPU-hours."]}}